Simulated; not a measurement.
{"formula": "Mn2WGa", "space_group": "Fm-3m", "property": "plasma frequency and Fermi velocity", "method": {"name": "r²SCAN", "program": "The DFT code and BoltzTraP2 26.3.1", "known_error": "In our tests on 28 metals, its plasma frequencies missed the measured ones by 13% in the median and were mostly too high, most of all in the magnets Fe and FeSn, at 1.7 and 2.6 times the measured."}, "notes": ["BoltzTraP2 interpolated the bands from 120 irreducible k-points. The sums over the Fermi surface are at 300 K, without spin–orbit coupling. The plasma frequency is Drude's, unscreened. All electrons are taken to have one mean free path λ, which isn't calculated. Correlations that make electrons heavier are left out.", "These are the figures of the magnetic order that is given, and can change much with that order.", "The remaining notes are on the crystal's structure and ground state.", "The magnetic orders were compared without spin–orbit coupling, which is strong on W, and can change which is lowest.", "r²SCAN can give a metal moments that are too large, or that the real one lacks, and can choose the wrong order.", "r²SCAN's large moments on Mn made several metals' volumes over 5% too large in our tests."], "structure": {"cell": {"a": 6.098}, "sites": [["Mn", "8c", 0.25, 0.25, 0.25], ["W", "4a", 0, 0, 0], ["Ga", "4b", 0.5, 0.5, 0.5]], "relaxed_in": "r²SCAN", "starting_structure": "a calculated one from the Open Quantum Materials Database"}, "values": {"plasma_frequency_eV": 3.57, "rms_fermi_velocity_1e5_m_per_s": 4.18, "resistivity_times_mean_free_path_1e-16_ohm_m2": 17.1, "spin_polarisation_of_current_percent": 26}, "ground_state": {"method": "r²SCAN", "program": "dft", "energy_above_hull_meV_per_atom": 154, "magnetic_order": "ferrimagnetic"}, "notes_on_the_results": {"notes": ["The mean plasma frequency is 2.83 eV for the majority spin and 2.16 eV for the minority spin, which add in squares. In these sums the two spins have 0.17 and 0.23 states per eV and atom, with root-mean-square velocities of 5.11 and 3.33 × 10⁵ m/s. With one relaxation time, the current's spin polarisation is 26%, in favour of the majority spin."]}, "run_times": {"this_property": ["r²SCAN single point with band energies, 3 runs (4 atoms, 16×16×16 k-mesh, spin-polarised): from 14 s (bands at 56 k-points) to 19 s (bands at 320 k-points) on 4 vCPUs (AMD EPYC), summing to 48 s.", "BoltzTraP2, band interpolation and Boltzmann transport, 2 runs (4 atoms, 7 bands): 7 s (56 irreducible k-points) and 7 s (120 irreducible k-points) on 4 vCPUs (AMD EPYC).", "Together these used 4.1 vCPU-minutes."]}}